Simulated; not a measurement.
{"formula": "ThSi", "space_group": "Pnma", "property": "relaxed structure and ground state", "method": {"name": "B3LYP", "program": "dft", "in_general": "The crystal is relaxed with density functional theory in a plane-wave PAW code, using B3LYP, a hybrid functional that was fitted to molecules, with a fifth of exact exchange, with spin. DFT starts from a learned potential's guess (PET-MAD or PET-OMat) where that lies near the starting structure, and from the starting structure too where the guess goes far. A few collinear magnetic orders are tried wherever a moment survives, and the relaxation keeps the starting symmetry unless such an order lowers it. All this is at 0 K, for perfectly ordered crystals, without zero-point energy, spin–orbit coupling, a Hubbard U or long-range dispersion forces. Here r²SCAN relaxes each crystal first and searches its magnetic orders. B3LYP then relaxes it again on a coarser k-mesh, and its energy is corrected to the usual mesh by the change that r²SCAN shows between the two. In HSE06, where we tested it, that leaves an error of about 2 meV per atom in an insulator, and up to 20 in a metal. Where both functionals give a crystal no moments and a gap of over 0.15 eV, and r²SCAN shows that the coarser mesh displaces its structure, that is corrected in the same way."}, "notes": ["Thorium has no stable isotope, so this crystal is radioactive.", "B3LYP began from r²SCAN's result, and ran on a coarser k-mesh. Its energy is corrected to the usual mesh by the change that r²SCAN shows between the two, which in a metal leaves it uncertain by 5 to 20 meV per atom."], "values": {"volume_Å3_per_atom": 25.46, "density_g_per_cm3": 8.48, "formation_energy_eV_per_atom": -0.669, "band_gap_eV": 0.0, "magnetic_order": "none"}, "structure": {"cell": {"a": 7.924, "b": 4.296, "c": 5.984}, "sites": [["Th", "4c", 0.1804, 0.25, 0.1298], ["Si", "4c", 0.0439, 0.25, 0.6434]], "relaxed_in": "B3LYP", "starting_structure": "a measured one from the Crystallography Open Database", "before_relaxation": {"space_group": "Pnma", "cell": {"a": 7.88, "b": 4.15, "c": 5.89}, "sites": [["Th", "4c", 0.18, 0.25, 0.13], ["Si", "4c", 0.03, 0.25, 0.61]]}}, "measured": ["Measured at an unlisted temperature: a = 7.880 Å, b = 4.150 Å and c = 5.890 Å (Jacobson et al., Journal of the American Chemical Society 78, 4850, 1956; COD 4124657). The relaxed volume is 5.8% larger. In the measured cell, the relaxed fractional coordinates put every atom within 0.23 Å of its measured place. One Si atom's nearest neighbours in the measured crystal include Si at 2.49 Å, and in the relaxed one those two lie 2.84 Å apart."], "notes_on_the_results": {"notes": ["Relaxed ThSi: space group Pnma, 8 atoms in the primitive cell, 25.46 Å³ per atom, 8.48 g/cm³", "Neighbours: Th has 7 Si at 3.06 to 3.31 Å and 6 Th (4 at 3.84 and 2 at 3.90 Å). Si has 2 Si at 2.84 Å and 7 Th at 3.06 to 3.31 Å.", "Formation energy: −0.669 eV per atom, from fcc Th (space group Fm-3m) and Si (space group Fd-3m).", "Magnetism: no moments. No lower state with moments came from a search in r²SCAN.", "r²SCAN had relaxed the crystal to 24.39 Å³ per atom.", "Band gap (B3LYP): none, so it is a metal."]}, "run_times": {"this_calculation": ["r²SCAN single point, 12 runs (8 atoms): from 7 s (90 k-points) to 28 s (180 k-points, spin-polarised, light settings) on 4 vCPUs, summing to 3.2 min.", "r²SCAN single point, 2 runs (16 atoms, 90 k-points, spin-polarised, light settings): 8 to 12 s each on 16 vCPUs (AMD EPYC).", "r²SCAN relaxation (8 atoms, 210 k-points, 6 steps): 8 s on 16 vCPUs (AMD EPYC).", "B3LYP relaxation (8 atoms, 90 k-points, 10 steps): 11 min on 16 vCPUs (Intel Xeon).", "Together these used 3.2 vCPU-hours."]}}